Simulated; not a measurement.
{"formula": "C12H10Li2O6", "space_group": "C2/c", "property": "lattice thermal conductivity", "of": {"temperature_K": 300}, "method": {"name": "the phonons' Boltzmann equation with three-phonon, four-phonon and isotope scattering, and wave-like tunnelling between branches, on forces from r²SCAN+rVV10", "program": "The DFT code, phono3py 4.13 and FourPhonon 1.3, with our own scripts for the force constants", "known_error": "In our tests near 300 K, some in PBEsol, crystals that were too anharmonic for this method or had imaginary modes came out at 0.3 to 4 times the measured value."}, "notes": ["An element's sites are numbered in the order in which the structure lists them.", "Wavevectors q are in the reciprocal axes of the conventional cell.", "The remaining notes are on the crystal's structure and ground state.", "The gap in r²SCAN+rVV10 is typically 20 to 30% too narrow, by our tests."], "caution": "Some of these results are doubtful; see the notes after them.", "structure": {"cell": {"a": 23.39, "b": 6.6, "c": 7.466, "beta": 91.17}, "sites": [["Li", "8f", 0.0316, 0.1888, 0.4018], ["H", "8f", 0.0587, 0.4623, 0.6408], ["H", "8f", 0.0619, 0.2401, 0.7136], ["H", "8f", 0.1423, 0.3242, 0.3298], ["H", "8f", 0.1584, 0.1277, 0.7851], ["H", "8f", 0.2469, 0.3748, 0.3544], ["C", "8f", 0.0813, 0.1859, 0.0398], ["C", "8f", 0.1442, 0.2225, 0.054], ["C", "8f", 0.1692, 0.2952, 0.2161], ["C", "8f", 0.1779, 0.1827, 0.9087], ["C", "8f", 0.2272, 0.3233, 0.2298], ["C", "8f", 0.2374, 0.2143, 0.918], ["O", "8f", 0.0495, 0.2633, 0.1577], ["O", "8f", 0.0638, 0.3217, 0.6049], ["O", "8f", 0.0615, 0.0826, 0.911]], "relaxed_in": "r²SCAN+rVV10", "starting_structure": "a measured one from the Crystallography Open Database"}, "values": {"conductivity_W_per_m_K": null}, "ground_state": {"method": "r²SCAN+rVV10", "program": "dft", "energy_above_hull_meV_per_atom": 117, "magnetic_order": "none"}, "notes_on_the_results": {"notes": ["The conductivity isn't settled, since the calculation gives its phonons a mean width of 13.3% of their frequencies, which is too wide for the method, whose limit is 8%. That width may be the method's error, since the crystal has stiff bonds, with phonons up to 3586 cm⁻¹, and where such bonds swing, as in a molecular ion, this method can overstate four-phonon scattering. Without four-phonon scattering, whose calculated rates are unsure once they are so high, the mean width would be 3.5%. The fitted force constants give no imaginary phonon.", "The mesh of phonons is too coarse for it. The solution itself came to 4.57 W/(m K), as a mean over directions. That and the figures below may be far off, and count as no values. In our tests, crystals that were too anharmonic mostly came out at 0.4 to 0.9 times their measured conductivities, but CuI at 4 times. The force constants were fitted to the forces in 70 randomly displaced supercells, with Born charges found by perturbation theory with r²SCAN.", "By direction, the solution came to 3.15 W/(m K) along a, 2.51 along b and 8.04 along c.", "The heat capacity is 1.85 MJ/(m³ K). In displacements as large as classical thermal motion's, the cubic forces are 13% of the harmonic ones. The strongest bonds set that figure, which says little of a loosely held atom. Over all the modes, most of which carry little heat, the phonons' widths are on average 13.3% of their frequencies, and would be 3.5% without four-phonon scattering. Four-phonon collisions make 39% of the scattering of those that carry the heat.", "Half of the heat is carried by phonons below 47 cm⁻¹, and nine tenths below 231, in a spectrum that reaches 3586 and whose widest gap runs from 1671 to 3159. Half is carried by free paths of over 4.0 nm, in modes that hold 1.2% of the heat capacity. Half is carried by phonons that are faster than 2.5 km/s, and half by those that live longer than 1.5 ps. These medians follow whichever modes still carry the heat, so more scattering can raise them. Those figures are of the mean over directions. In the worst one, half of the heat is carried by modes that hold 0.74% of the heat capacity, and the carriers' velocities have a median component that way of 1.5 km/s, and their lifetimes a median of 1.5 ps. In the best, those are 0.34%, 1.9 km/s and 2.0 ps.", "By frequency, in steps of 50 cm⁻¹ from zero, the shares of the heat are 55, 23, 7, 4, 3, 2, 2 and 2%, with 3% above 400. By branch, counted from the lowest at each wavevector, the first 6 carry 20, 26, 8, 10, 2 and 4%, and the other 174 together 30%.", "These are the 8 modes with the largest shares of the heat on this mesh of 90 wavevectors, each with its number of equivalent wavevectors, its frequency, speed and lifetime, and their joint share: branch 2 at q = (0, 0, 1/3), ×2, 35 cm⁻¹, 5.8 km/s, 3.5 ps, 9.3%; branch 2 at q = (0, 1/5, 1/3), ×4, 40 cm⁻¹, 5.3 km/s, 2.3 ps, 6.7%; branch 1 at q = (1/3, 0, 0), ×2, 2 cm⁻¹, 7.5 km/s, 4.6 ps, 4.3%; branch 4 at q = (1/3, 0, 0), ×2, 44 cm⁻¹, 7.6 km/s, 3.6 ps, 3.5%; branch 1 at q = (1/3, 1/5, 1/3), ×4, 31 cm⁻¹, 3.6 km/s, 2.7 ps, 3.4%; branch 3 at q = (1/3, 1/5, 0), ×4, 47 cm⁻¹, 5.3 km/s, 0.92 ps, 2.2%; branch 1 at q = (1/3, 1/5, 0), ×4, 19 cm⁻¹, 1.7 km/s, 8.0 ps, 2.0%; branch 1 at q = (1/3, 0, 1/3), ×2, 29 cm⁻¹, 4.8 km/s, 1.1 ps, 1.7%. The modes nearest Γ also stand for the longer waves that the mesh misses, so their shares, and those of the lowest frequencies, depend on the mesh. The four-phonon rates are sampled at random, so the lifetime and share of a mode that is scattered mostly that way can be far off.", "It would be 12% higher without four-phonon scattering, the same with one isotope of each element, and the same by relaxation times. Tunnelling between modes gives 87% of it, or 4.0 W/(m K), which is left out of the shares of the heat above. In grains of 100 nm, whose walls scatter every phonon, it is 4.53 W/(m K), or 99% as much. That includes 4.0 W/(m K) of tunnelling, which was calculated again with the walls' scattering added to the modes' widths. Of the heat in those grains, tunnelling aside, half is carried below 48 cm⁻¹ and nine tenths below 241, and the lowest three branches carry 52%. With tunnelling, the conductivity within such a grain is 3.07 W/(m K) along a, 2.49 along b and 8.02 along c. Tunnelling isn't calculated again for the mean values without four-phonon scattering and with one isotope of each element, but is held at 4.0 W/(m K).", "By the fitted force constants, the lowest optical mode at Γ is 45 cm⁻¹, with 68% of its kinetic energy on O (29% on O2 and 23% on O1) and 24% on C (11% on C1); and the lowest mode of the waves that double the cell, at the zone-boundary point q = (1, 0, 0), is 8 cm⁻¹, moving the atoms mostly along c, with 61% of its kinetic energy on O (21% on O1 and 20% on O2) and 27% on C (12% on C1). Under 40 cm⁻¹ the fit can be off by tens of cm⁻¹, and can hide a weak instability. A mode can be low because its atoms are heavy, so these shares needn't show which atom is held most loosely.", "At 300 K its phonons are strongly damped. Heat then also shifts their frequencies, which is left out, and can change the value by a third or more. The widths and the four-phonon share may be too high, and the conductivity too low, since the crystal has stiff bonds, with phonons up to 3586 cm⁻¹, and where such bonds swing, as in a molecular ion, this method can overstate four-phonon scattering. Hydrogen's zero-point motion is large, and its effect on the force constants is left out. In our test, r²SCAN gave LiH 1.5 times its measured conductivity, and NaH 3 times a pressed pellet's.", "In its harmonic spectrum, by frozen waves, a mode at Γ or on the zone's boundary is too soft, beside the calculation's noise, to be sure of its frequency or that it's real."]}, "run_times": {"this_property": ["Drawing of randomly displaced supercells: 11 s on 4 vCPUs (Intel Xeon).", "r²SCAN+rVV10 single point, 74 runs: from 5 s (180 atoms, 2 k-points) to 77 s (300 atoms, 6 k-points) on 16 vCPUs, summing to 24 min.", "r²SCAN DFPT permittivity and Born charges with their ground state (60 atoms, 32 k-points, further k-points of its own for the field's response): 41 s on 16 vCPUs (Intel Xeon).", "phono3py and FourPhonon, phonon Boltzmann transport with three-phonon scattering and randomly sampled four-phonon processes, after a fit of force constants to given forces (60 atoms, 90 three-phonon q-points): 32 min on 32 vCPUs (AMD EPYC).", "Together these used 24 vCPU-hours."]}}